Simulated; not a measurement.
{"formula": "K3PS4", "space_group": "Pnma", "property": "large polarons", "method": {"name": "r²SCAN+rVV10, by Fröhlich's model and Feynman's solution of it, from the band masses, the Born charges and the vibrations at Γ, with the response to a field in r²SCAN", "program": "dft", "known_error": "In our tests on six simple semiconductors and halides, the electrons' coupling lay within 20% of the value that follows from measurements in five (listed by Devreese, arXiv:cond-mat/0004497) and was half of it in CuCl (whose measured phonon we took from memory), and holes, edges of d or f bands and compounds of Pb, Bi or Po weren't tested."}, "notes": ["Masses are in electron masses, at the polar phonons' energy from each band edge, and α is the Fröhlich coupling. The model leaves out short-range forces, which can trap a carrier whatever its α.", "Here k is in the reciprocal vectors of the cell that is given.", "The remaining notes are on the crystal's structure and ground state.", "The gap in r²SCAN+rVV10 is typically 20 to 30% too narrow, by our tests."], "caution": "The crystal's structure or ground state is in some doubt; see the notes after the results.", "values": {"electron_frohlich_coupling": null, "electron_polaron_binding_meV": null, "electron_polaron_mass_m_e": null, "hole_frohlich_coupling": 4.73, "hole_polaron_binding_meV": 124, "hole_polaron_mass_m_e": 5.9, "mean_longitudinal_polar_phonon_meV": 24}, "structure": {"cell": {"a": 8.944, "b": 10.445, "c": 9.019}, "sites": [["K", "4c", 0.1468, 0.25, 0.0866], ["K", "8d", 0.0478, 0.5422, 0.2969], ["P", "4c", 0.2206, 0.25, 0.5205], ["S", "4c", 0.0122, 0.25, 0.4231], ["S", "4c", 0.1995, 0.25, 0.7464], ["S", "8d", 0.1677, 0.5879, 0.9579]], "relaxed_in": "r²SCAN+rVV10", "starting_structure": "a measured one from the Crystallography Open Database"}, "ground_state": {"method": "r²SCAN+rVV10", "program": "dft", "energy_above_hull_meV_per_atom": 0, "magnetic_order": "none"}, "notes_on_the_results": {"notes": ["ε∞ is 3.45 and ε₀ is 7.24, and 1/ε∞ − 1/ε₀, as a mean over directions, is 0.151. The longitudinal polar modes that screen most lie between 9 and 71 meV. One mean stands for them only roughly.", "Electrons, at Γ: the conductivity mass is 1.5, and α uses ⟨√m⟩² = 1.2. Summed over the polar modes, α is 3.97, and with a mean phonon of 25 meV the length √(ħ/2mω) is 11.5 Å. The polaron is bound by 104 meV, and its mass is 5.9. With the band's anisotropy, the coupling adds to the polaron's mass, to first order, as α = 5.51 would in a round band. By direction and band, the masses run from about 0.49 to 20 or more, so one mass stands for them only roughly. The polaron's mass is unsure, since at so strong a coupling it rises steeply with any error in α, and the carrier may trap itself. None of these numbers for the electrons counts as a value, since in some directions their band turns back short of the energy at which its mass is fitted, so that the fitted masses jump from one direction to the next.", "Holes, at Γ: the conductivity mass is 1.7, and α uses ⟨√m⟩² = 1.6. Summed over the polar modes, α is 4.73, and with a mean phonon of 24 meV the length √(ħ/2mω) is 9.9 Å. The polaron is bound by 124 meV, and its mass is 5.9. Another valley at the zone-boundary point k = (0, 0.5, 0.5), 0.12 eV further from the gap, is left out.", "Each band within 0.12 eV of an edge is calculated out to 0.4 Å⁻¹ from it, and interpolated smoothly between the calculated directions. The conductivity mass is from the carriers' mean squared speed in those bands, by Boltzmann's weights. Their kT is set to two fifths of the phonons' energy, so that a parabolic band's current would be carried at that energy.", "For the coupling and the range of masses, a band is taken as a parabola in each direction, which understates α and the polaron's mass where it flattens further out. Where it doesn't reach the phonons' energy, the parabola is fitted where it comes nearest to that, and is rough. In the coupling, a split-off band counts by its Boltzmann factor at 300 K, or is left out if it's over 0.04 eV away and flat in some direction. A polaron's mass is the conductivity mass times the factor that Feynman's whole solution gives for the ellipsoid that best fits its band.", "The remaining notes are on the crystal's structure and ground state.", "Learned potentials relaxed some other structures of this formula and put them higher, and DFT didn't calculate them, so one may still be lower."]}, "run_times": {"this_property": ["r²SCAN+rVV10 finite-difference Γ-point phonons with their ground state (32 atoms, 3×3×3 k-mesh): 4.0 min on 16 vCPUs (Intel Xeon).", "r²SCAN DFPT permittivity and Born charges with their ground state (32 atoms, 3×3×3 k-mesh, further k-points of its own for the field's response): 31 s on 16 vCPUs (AMD EPYC).", "r²SCAN+rVV10 single point with band energies, 4 runs (32 atoms, 3×3×3 k-mesh): from 16 s (bands at 14 k-points) to 34 s (bands at 56 k-points) on 16 vCPUs (Intel Xeon), summing to 85 s.", "Together these used 94 vCPU-minutes."]}}